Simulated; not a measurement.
{"formula": "Cs2RbCdF6", "space_group": "Fm-3m", "property": "Bader charges", "method": {"name": "r²SCAN, with Bader's analysis of the density", "program": "our DFT code", "known_error": "In our tests on over 100 crystals, our DFT code's and VASP's mean charges of an element differed by 0.01 e in the median, and by about 0.3 e at most, in perchlorates, where our DFT code's match a calculation with all the electrons."}, "notes": ["A Bader charge is not an oxidation state: in a salt it's usually smaller, and in an alloy it also counts how the atoms share the space.", "Our own script averages the atoms' charges, and gives any maximum of the density on a bond between two like atoms of a non-metal or metalloid to those atoms.", "Electrons between the atoms, as in an electride, count as an atom's unless the density has a maximum there.", "The remaining notes are on the crystal's structure and ground state.", "Without a U, r²SCAN can turn an insulating oxide or halide with moments into a metal.", "r²SCAN can give a metal moments that are too large, or that the real one lacks, and can choose the wrong order."], "caution": "The crystal's structure or ground state is in some doubt; see the notes after the results.", "structure": {"cell": {"a": 9.477}, "sites": [["Cs", "8c", 0.25, 0.25, 0.25], ["Rb", "4a", 0, 0, 0], ["Cd", "4b", 0.5, 0.5, 0.5], ["F", "24e", 0.2754, 0, 0]], "relaxed_in": "r²SCAN", "starting_structure": "a calculated one from the Alexandria database"}, "values": {"mean_charges_e": {"Cs": 0.93, "Rb": 0.91, "Cd": 1.63, "F": -0.73}, "mean_basin_volumes_Å3": {"Cs": 37.4, "Rb": 22.9, "Cd": 12.6, "F": 17.1}}, "ground_state": {"method": "r²SCAN", "program": "our DFT code", "energy_above_hull_meV_per_atom": 20, "magnetic_order": "ferromagnetic", "kind_of_order_is_decided_in_this_method": false}, "notes_on_the_results": {"notes": ["The remaining notes are on the crystal's structure and ground state.", "The magnetic order is undecided, since the lowest states are too close to rank with confidence.", "The Cd ions lie on a symmetry axis and, by a rough count from the net moment, may have their d level partly filled. Uniform strains that split it led to no clearly lower state, but no run started from a Jahn–Teller distortion that alternates from ion to ion. So r²SCAN could have missed a gap that needs such a distortion, or an order of the orbitals or charges."]}, "run_times": {"this_property": ["Our DFT code, r²SCAN single point with Bader charges (10 atoms, 432 k-points, spin-polarised): 29 s on 4 vCPUs (Intel Xeon)."]}}